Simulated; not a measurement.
{"material": "amorphous Sr₀.₆Mg₀.₄O₁ on 4H-SiC", "family": "amorphous insulators on GaN and silicon carbide", "design": {"channel": "4H-SiC", "host": "Sr", "guest": "Mg", "share": 0.4, "nitrogen": 0}, "what": "one cell of amorphous Sr₀.₆Mg₀.₄O₁", "formula": "Mg22Sr33O55", "method": "Quenched from the melt with the learned potential PET-MAD, which also gave the vibrations, and relaxed with its cell in r²SCAN (our DFT code). The gap with vibrations is from one snapshot, so its difference from the gap at rest is noisy. A gap is at Γ. It passes over one filled level for every 20 anions, and up to as many empty ones that are spread over fewer than ten atoms. The optical permittivity is from r²SCAN in VASP.", "check_against_measurements": {"summary": "Barriers for holes were compared with 18 photoemission values from three groups, mostly of simple oxides on GaN. A change of insulator within one group's values was 0.63 eV off, against 1.03 eV for predicting no change, but among the metal oxides alone it was hardly better than predicting no change. Barriers for electrons failed the same check (1.6 eV off, no better than no change), and oxynitrides, the interface's own dipole and the other properties are unchecked.", "properties": {"barrier for holes": {"bar": "missed, with an error in a change of 0.63 eV, where 0.5 was allowed and predicting no change gives 1.03", "least_change_taken_as_resolved": "0.65 eV"}}, "failed": {"barrier for electrons": "an error in a change of 1.63 eV, against a bar of 0.50 and 1.60 for predicting no change"}}, "known_limit": "Against 12 measured cases on GaN and SiC, ten of this method's conduction edges were within about 0.8 eV, as often high as low. MgO's was about 3 eV too low, and that of an oxide of Al and Ti 1.5 eV too high. So a change in the barrier for electrons between insulators was no better than predicting none.", "caveats": ["By our own rule, a cell is partly crystallised if its cations' strongest Bragg peak is over half a perfect crystal's. Glassy ones have 0.15 to 0.4 of it, and some lie between.", "The hybrid's gaps of these glasses can miss those of real films by about 2 eV either way. Silica's is 9.9 eV against a measured 8.9 (Afanas'ev and Stesmans, 2000), and MgO's barriers on GaN are 2.3 eV for holes and 0.1 for electrons, against a measured 1.2 and 2.8 (Supardan and colleagues, 2019)."], "quench_ps": 13.8, "partly_crystallised": false, "density_g_cm3": 3.905, "optical_permittivity_zz": 3.14, "gap_ev": {"r2scan": 2.986, "hse06": 3.899, "dielectric_dependent_pbe0": 5.211, "dielectric_dependent_pbe0_with_vibrations": 5.05}, "cations": {"Mg": {"anions_around": 4.045, "median_bond_angstrom": 1.98}, "Sr": {"anions_around": 5.394, "median_bond_angstrom": 2.519}}, "largest_force_left_ev_angstrom": 0.059, "structure_from_learned_potential": {"lattice_angstrom": [[12.209, 0.0, 0.0], [0.0, 12.209, 0.0], [0.0, 0.0, 12.209]], "sites_fractional": [["O", 0.5067, 0.6363, 0.8268], ["Sr", 0.1651, 0.3004, 0.1437], ["O", 0.7188, 0.717, 0.5537], ["O", 0.6629, 0.3669, 0.2936], ["O", 0.3349, 0.4949, 0.2471], ["Sr", 0.7607, 0.2334, 0.4144], ["Sr", 0.4451, 0.585, 0.0133], ["Sr", 0.7158, 0.5085, 0.4431], ["Mg", 0.5277, 0.7472, 0.2093], ["O", 0.9076, 0.3247, 0.7766], ["Mg", 0.2504, 0.1045, 0.9651], ["O", 0.2907, 0.3904, 0.743], ["O", 0.8363, 0.0383, 0.75], ["O", 0.6361, 0.113, 0.5068], ["O", 0.0098, 0.9791, 0.2658], ["Sr", 0.0652, 0.9892, 0.4663], ["Mg", 0.061, 0.6766, 0.7532], ["O", 0.5862, 0.8887, 0.1584], ["Sr", 0.3127, 0.6083, 0.7471], ["O", 0.9685, 0.1701, 0.426], ["Mg", 0.1074, 0.0137, 0.1364], ["Mg", 0.1225, 0.5581, 0.9897], ["Mg", 0.0109, 0.326, 0.4425], ["O", 0.8766, 0.6201, 0.3841], ["O", 0.3103, 0.4215, 0.4911], ["O", 0.3599, 0.042, 0.8615], ["Sr", 0.4708, 0.3547, 0.233], ["Mg", 0.2031, 0.4288, 0.6092], ["O", 0.7423, 0.8918, 0.4001], ["O", 0.7969, 0.8672, 0.9723], ["Sr", 0.2177, 0.7913, 0.9856], ["Mg", 0.2379, 0.3983, 0.9], ["O", 0.2703, 0.0309, 0.1234], ["O", 0.0911, 0.4047, 0.9845], ["O", 0.5024, 0.1575, 0.135], ["Sr", 0.223, 0.1955, 0.7359], ["O", 0.8706, 0.5792, 0.1336], ["Mg", 0.7876, 0.7054, 0.7116], ["O", 0.0283, 0.157, 0.1306], ["Sr", 0.1509, 0.7288, 0.5165], ["Mg", 0.7073, 0.8126, 0.0925], ["O", 0.3755, 0.7362, 0.1396], ["O", 0.623, 0.6839, 0.0466], ["Sr", 0.8817, 0.4832, 0.9324], ["Sr", 0.2786, 0.9296, 0.6855], ["Mg", 0.6486, 0.7012, 0.8877], ["Mg", 0.8892, 0.8822, 0.3301], ["Mg", 0.8777, 0.719, 0.5072], ["O", 0.1329, 0.6548, 0.1149], ["Sr", 0.5427, 0.7288, 0.6523], ["O", 0.7942, 0.1164, 0.2423], ["Sr", 0.6869, 0.5082, 0.1373], ["O", 0.094, 0.3888, 0.3204], ["Mg", 0.9537, 0.1316, 0.2725], ["Sr", 0.9495, 0.742, 0.0389], ["O", 0.6837, 0.8191, 0.769], ["O", 0.5348, 0.4127, 0.0556], ["Sr", 0.7215, 0.9479, 0.5864], ["Sr", 0.9877, 0.2446, 0.9493], ["O", 0.3804, 0.1514, 0.5991], ["Sr", 0.6218, 0.0116, 0.3016], ["Sr", 0.7435, 0.2175, 0.8249], ["Sr", 0.5128, 0.0812, 0.7432], ["Sr", 0.0268, 0.9586, 0.8147], ["Mg", 0.2507, 0.3995, 0.3478], ["Sr", 0.3043, 0.8712, 0.2807], ["O", 0.5626, 0.2825, 0.7708], ["O", 0.2261, 0.6873, 0.3475], ["O", 0.8656, 0.3771, 0.5025], ["O", 0.1679, 0.7971, 0.7825], ["Sr", 0.4488, 0.3417, 0.6098], ["O", 0.651, 0.6517, 0.2867], ["Mg", 0.7386, 0.9477, 0.8507], ["Sr", 0.9571, 0.1845, 0.6409], ["O", 0.4176, 0.0475, 0.358], ["O", 0.7531, 0.5927, 0.8202], ["Sr", 0.6906, 0.2388, 0.1326], ["O", 0.1146, 0.0499, 0.6478], ["O", 0.5508, 0.516, 0.5749], ["O", 0.974, 0.8304, 0.4576], ["Sr", 0.3989, 0.5954, 0.433], ["Sr", 0.8762, 0.9953, 0.0963], ["O", 0.933, 0.6862, 0.6555], ["O", 0.3525, 0.7295, 0.5868], ["Mg", 0.8088, 0.6727, 0.2523], ["O", 0.6322, 0.0608, 0.903], ["Sr", 0.9527, 0.4698, 0.6523], ["O", 0.7942, 0.3096, 0.9927], ["O", 0.3011, 0.2521, 0.2865], ["O", 0.1146, 0.1162, 0.8802], ["O", 0.4959, 0.9319, 0.5966], ["O", 0.0983, 0.3139, 0.5815], ["Mg", 0.4848, 0.0682, 0.5046], ["Mg", 0.372, 0.122, 0.2213], ["Sr", 0.4922, 0.988, 0.0225], ["Mg", 0.649, 0.7631, 0.4073], ["O", 0.2519, 0.9203, 0.4742], ["Mg", 0.2664, 0.6328, 0.2042], ["O", 0.0166, 0.6263, 0.8946], ["Sr", 0.6094, 0.4782, 0.7627], ["O", 0.0619, 0.9102, 0.0221], ["O", 0.2851, 0.2634, 0.9746], ["Sr", 0.4765, 0.2617, 0.9527], ["Sr", 0.257, 0.1527, 0.4538], ["Mg", 0.4005, 0.8528, 0.4934], ["O", 0.2697, 0.5562, 0.9319], ["O", 0.8359, 0.8174, 0.1932], ["Sr", 0.0279, 0.5663, 0.2697], ["O", 0.4866, 0.7862, 0.3742], ["O", 0.137, 0.569, 0.6512]]}, "structure_after_r2scan": {"lattice_angstrom": [[12.193, 0.035, -0.028], [0.035, 12.454, 0.174], [-0.028, 0.174, 12.061]], "sites_fractional": [["O", 0.5008, 0.6403, 0.8372], ["Sr", 0.1617, 0.3009, 0.1462], ["O", 0.7189, 0.7178, 0.5561], ["O", 0.66, 0.3703, 0.2972], ["O", 0.3586, 0.512, 0.2358], ["Sr", 0.7554, 0.2335, 0.4154], ["Sr", 0.4351, 0.5834, 0.027], ["Sr", 0.7199, 0.5099, 0.4517], ["Mg", 0.5257, 0.7471, 0.2071], ["O", 0.9126, 0.3137, 0.7675], ["Mg", 0.2471, 0.1053, 0.9646], ["O", 0.298, 0.3875, 0.7443], ["O", 0.8394, 0.0319, 0.7453], ["O", 0.6256, 0.1104, 0.5085], ["O", 0.0041, 0.9799, 0.2643], ["Sr", 0.0823, 0.9865, 0.4578], ["Mg", 0.0613, 0.6735, 0.7552], ["O", 0.5823, 0.8911, 0.1616], ["Sr", 0.3116, 0.6102, 0.7527], ["O", 0.9803, 0.173, 0.4226], ["Mg", 0.1058, 0.0147, 0.1355], ["Mg", 0.1224, 0.5597, 0.993], ["Mg", 0.0081, 0.3278, 0.439], ["O", 0.8809, 0.6208, 0.3911], ["O", 0.3149, 0.4133, 0.4848], ["O", 0.3594, 0.0523, 0.857], ["Sr", 0.4678, 0.3559, 0.2302], ["Mg", 0.2099, 0.431, 0.6108], ["O", 0.7419, 0.894, 0.4009], ["O", 0.7954, 0.8677, 0.9769], ["Sr", 0.215, 0.7958, 0.9897], ["Mg", 0.2326, 0.3981, 0.8983], ["O", 0.27, 0.0321, 0.1205], ["O", 0.0848, 0.4095, 0.9844], ["O", 0.5067, 0.1594, 0.1238], ["Sr", 0.2288, 0.1922, 0.7341], ["O", 0.8624, 0.5798, 0.1354], ["Mg", 0.7869, 0.6992, 0.7191], ["O", 0.0298, 0.1568, 0.1293], ["Sr", 0.1531, 0.7164, 0.5116], ["Mg", 0.7047, 0.8153, 0.0984], ["O", 0.3666, 0.7461, 0.1434], ["O", 0.6131, 0.6911, 0.0584], ["Sr", 0.8814, 0.4851, 0.9423], ["Sr", 0.2794, 0.9302, 0.6797], ["Mg", 0.6422, 0.7022, 0.8967], ["Mg", 0.8906, 0.8817, 0.334], ["Mg", 0.8802, 0.72, 0.5121], ["O", 0.1314, 0.6557, 0.1176], ["Sr", 0.5456, 0.7235, 0.659], ["O", 0.7921, 0.1233, 0.2419], ["Sr", 0.6777, 0.5165, 0.1449], ["O", 0.1024, 0.3872, 0.3221], ["Mg", 0.9524, 0.1313, 0.2711], ["Sr", 0.9471, 0.7442, 0.0408], ["O", 0.6847, 0.8147, 0.7724], ["O", 0.5404, 0.4141, 0.0433], ["Sr", 0.718, 0.9457, 0.5866], ["Sr", 0.9919, 0.2461, 0.9446], ["O", 0.3742, 0.1578, 0.5886], ["Sr", 0.6239, 0.0168, 0.2991], ["Sr", 0.7464, 0.2122, 0.82], ["Sr", 0.5142, 0.0841, 0.7327], ["Sr", 0.0286, 0.9577, 0.8115], ["Mg", 0.2436, 0.4589, 0.3466], ["Sr", 0.3284, 0.8935, 0.2733], ["O", 0.565, 0.2796, 0.7706], ["O", 0.2035, 0.6143, 0.3588], ["O", 0.8652, 0.3741, 0.4976], ["O", 0.1717, 0.7924, 0.7815], ["Sr", 0.4587, 0.339, 0.6088], ["O", 0.6522, 0.6507, 0.2951], ["Mg", 0.7397, 0.9427, 0.8479], ["Sr", 0.9649, 0.1773, 0.6373], ["O", 0.4252, 0.0443, 0.3428], ["O", 0.7441, 0.5917, 0.8331], ["Sr", 0.6898, 0.2494, 0.1286], ["O", 0.1211, 0.0472, 0.6434], ["O", 0.5554, 0.5137, 0.5868], ["O", 0.9782, 0.8322, 0.4639], ["Sr", 0.423, 0.5883, 0.4403], ["Sr", 0.8738, 0.9959, 0.0954], ["O", 0.9306, 0.6755, 0.6606], ["O", 0.3601, 0.71, 0.5822], ["Mg", 0.8088, 0.6723, 0.2579], ["O", 0.6345, 0.0547, 0.8919], ["Sr", 0.9571, 0.4625, 0.6505], ["O", 0.7991, 0.3049, 0.9849], ["O", 0.3081, 0.2546, 0.2691], ["O", 0.1119, 0.1133, 0.8756], ["O", 0.4828, 0.9293, 0.596], ["O", 0.1031, 0.3191, 0.5783], ["Mg", 0.4693, 0.0667, 0.4958], ["Mg", 0.3741, 0.1273, 0.2118], ["Sr", 0.4961, 0.9927, 0.0159], ["Mg", 0.6506, 0.7659, 0.4075], ["O", 0.2531, 0.8893, 0.4626], ["Mg", 0.2643, 0.6403, 0.2103], ["O", 0.0132, 0.6293, 0.8997], ["Sr", 0.5992, 0.4754, 0.7904], ["O", 0.0596, 0.911, 0.0232], ["O", 0.2753, 0.2618, 0.9726], ["Sr", 0.4674, 0.2635, 0.9479], ["Sr", 0.2408, 0.2248, 0.449], ["Mg", 0.4012, 0.8376, 0.495], ["O", 0.2687, 0.5482, 0.9359], ["O", 0.8358, 0.8151, 0.1983], ["Sr", 0.0219, 0.5595, 0.2697], ["O", 0.4872, 0.7807, 0.3741], ["O", 0.1393, 0.5648, 0.6567]]}, "run_times": ["r²SCAN and HSE06 on the channel's crystal in our DFT code (8 atoms): 8 s on 16 vCPUs (Intel Xeon).", "melt, quench and vibrations of the glass with PET-MAD, 6 runs (110 atoms): 2,054 to 2,183 s each on 4 vCPUs (AMD EPYC).", "r²SCAN relaxation of the glass in our DFT code, 6 runs (110 atoms): 175 to 475 s each on 16 vCPUs (Intel Xeon).", "levels of the glass in our DFT code, once with HSE06 and twice with dielectric-dependent PBE0, 6 runs (110 atoms): 543 to 768 s each on 16 vCPUs (Intel Xeon).", "melt and quench of the insulator on the channel with PET-MAD, 10 runs (284 atoms): 494 to 1,545 s each on 16 vCPUs (AMD EPYC, Intel Xeon).", "r²SCAN relaxation of the stack in our DFT code, 10 runs (380 atoms): 333 to 2,062 s each on 16 vCPUs (Intel Xeon)."]}